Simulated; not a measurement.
{"formula": "NiPu2ZrS5", "space_group": "Cmc2_1", "property": "altermagnetism and spin splitting", "method": {"name": "r²SCAN", "program": "The DFT code and BoltzTraP2 26.3.1", "known_error": "Its classing of a given order agreed with a second analysis for all 137 antiferromagnets in our tests, and r²SCAN overstated the largest splitting by 40% in the one metal that we set against photoemission (Yang et al., arXiv:2405.12575)."}, "notes": ["The remaining notes are on the crystal's structure and ground state.", "A partly filled 5f shell has several states in r²SCAN, and a calculation can end in one that is up to 0.1 eV per atom above the lowest, with another gap and another ranking of the magnetic orders. In our tests, r²SCAN's volumes for metals with moments on plutonium ran from 6% too small to 10% too large.", "The moments on plutonium are the spins alone, without the orbital moment, which opposes the spin and is usually as large or larger. The real moments on plutonium, and their order, may be quite different, and in many such metals they vanish. With five 5f electrons plutonium's real moment is about 1 μB at most, and with six it is zero, so a larger spin here doesn't mean a larger real moment.", "DFT can miss strong correlation in the 5f bands of plutonium, so the real states at the Fermi level may be quite different.", "r²SCAN can give a metal moments that are too large, or that the real one lacks, and can choose the wrong order."], "caution": "Some of these results are doubtful; see the notes after them.", "structure": {"cell": {"a": 3.737, "b": 16.276, "c": 11.587}, "sites": [["Ni", "4a", 0, 0.0632, 0], ["Pu", "4a", 0, 0.3791, 0.2771], ["Pu", "4a", 0, 0.3934, 0.9254], ["Zr", "4a", 0, 0.3242, 0.5992], ["S", "4a", 0, 0.0001, 0.8324], ["S", "4a", 0, 0.1606, 0.5984], ["S", "4a", 0, 0.193, 0.9442], ["S", "4a", 0, 0.1943, 0.2581], ["S", "4a", 0, 0.4775, 0.597]], "relaxed_in": "r²SCAN", "starting_structure": "a calculated one from the Alexandria database"}, "values": {"is_altermagnet": true, "largest_spin_moment_within_a_sphere_μB": 4.78, "wave_type": "d", "mean_splitting_in_the_top_1_eV_of_filled_states_eV": 0.008, "mean_splitting_in_the_bottom_1_eV_of_empty_states_eV": 0.006, "largest_splitting_in_those_filled_states_eV": 0.11, "largest_spin_polarisation_of_a_current_percent": 11, "is_clearly_below_other_sorts_of_order": false, "best_other_order_less_best_altermagnet_meV_per_magnetic_atom": null}, "ground_state": {"method": "r²SCAN", "program": "dft", "energy_above_hull_meV_per_atom": 2, "magnetic_order": "antiferromagnetic", "kind_of_order_is_decided_in_this_method": false}, "notes_on_the_results": {"notes": ["In the calculated order, spins are parallel out to 3.74 Å, and opposed in half of the Pu1–Pu2 pairs at 4.08 Å and in none at 5.11 Å. An element's sites are numbered as they come in the structure. The real crystal's pattern can be another.", "It is an altermagnet, of d-wave type. No translation or inversion takes one spin's atoms to the other's, but a twofold screw rotation does. So the two spins' bands are split, with a sign that changes across two surfaces through Γ. Of the orders that were searched, the best that isn't an altermagnet came out no higher than it. That compares the best order of each sort on the structure and k-points of the search's rougher runs, and so leaves out what each gains by relaxing. An order that alternates from cell to cell is no altermagnet. For each of the 5 distinct ways to double the cell, the one that is most like this order was also run, with no atom moved from this order's own relaxed structure. The lowest of those, which alternates across the (001) planes, lies within 4 meV per Pu of it, which is too close to rank.", "The splittings leave out spin–orbit coupling, and are between each band and the same band of the other spin at its k-point. A mean splitting is over a mesh of 251 k-points that is skewed to keep off the planes where symmetry allows no splitting. The largest splitting found in the top 1 eV of the filled states is 0.11 eV, between −0.71 and −0.60 eV from the Fermi level, at a point near k = (0.02, 0.59, 0.25). Bands are paired in order of energy, which understates a splitting where they cross. By BoltzTraP2, at 300 K and with one relaxation time for both spins, a current is polarised by up to 11%, one way along [0 1 3] and the other way along [0 1 −3]. Here k is in the reciprocal axes of the conventional cell.", "The remaining notes are on the crystal's structure and ground state.", "The magnetic order is undecided, since the lowest states are too close to rank with confidence.", "The ground state's bands, in r²SCAN, touch or overlap only slightly, and that functional can close a real gap.", "Spin–orbit coupling takes the ground state's density of states at the Fermi level from 0.09 to 0.20 per eV per atom."]}, "run_times": {"this_property": ["r²SCAN single point with band energies (18 atoms, 270 k-points, bands at 125 k-points, spin-polarised): 8.4 min on 16 vCPUs (Intel Xeon).", "BoltzTraP2, band interpolation and Boltzmann transport for one spin (18 atoms, 11 bands, 180 irreducible k-points): 2 s on 16 vCPUs (AMD EPYC).", "r²SCAN single point, 6 runs (spin-polarised): from 5.4 min (18 atoms, 160 k-points) to 41 min (36 atoms, 80 k-points) on 16 vCPUs, summing to 90 min.", "Together these used 26 vCPU-hours."]}}